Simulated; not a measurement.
{"formula": "Dy3Ag4Sn4", "space_group": "Immm", "property": "Raman spectrum", "method": {"name": "harmonic modes at Γ, from force constants by perturbation theory in r²SCAN", "program": "Our DFT code, with our own scripts for the modes and their symmetries", "known_error": "In our tests on 8 metals, half of 23 measured Raman lines were met within 2.1%, but three were 13 to 15% off."}, "notes": ["The lines' areas aren't calculated.", "A negative frequency is an imaginary one.", "The k-points can move a metal's low modes far: in our tests a denser mesh raised one by half in one metal, and made a large imaginary one real in another.", "Wavevectors q are in the reciprocal axes of the conventional cell.", "Our tests of these vibrations against measurement had no crystal with a partly filled 4f shell in the core.", "The values leave out spin–orbit coupling.", "The remaining notes are on the crystal's structure and ground state.", "Dy is calculated as trivalent, with its 4f electrons held in the core, so their moment and levels are left out. Its PAW file is pslibrary's, regenerated with an added f projector that was set by agreement with VASP.", "r²SCAN puts grey tin, the reference for Sn, about 0.1 eV per atom too far below white tin, the metal (against the real difference in Mehl et al., arXiv:2010.07168). So a metal's formation energy can be about 0.1 eV too high for each Sn atom, as our fit to measured intermetallics also finds, with a wide scatter. That changes its energy above the hull only where elemental Sn is a competing phase.", "The ground state's values with spin–orbit coupling are our DFT code's without it, plus the changes that VASP finds in r²SCAN, since our DFT code can't add it with our PAW files that hold 4f electrons in the core."], "caution": "Some of these results are doubtful; see the notes after them.", "structure": {"cell": {"a": 4.55, "b": 7.326, "c": 15.206}, "sites": [["Dy", "2a", 0, 0, 0], ["Dy", "4j", 0.5, 0, 0.3713], ["Ag", "8l", 0, 0.3019, 0.3284], ["Sn", "4h", 0, 0.1955, 0.5], ["Sn", "4i", 0, 0, 0.2144]], "relaxed_in": "r²SCAN", "starting_structure": "a calculated one from the Materials Project"}, "values": {"lines_allowed_by_symmetry": 15, "strongest_line_cm-1": null, "strongest_line_percent_of_area": null, "strongest_line_efficiency_1e-9_per_cm_per_sr": null, "total_efficiency_1e-9_per_cm_per_sr": null, "lines": [{"frequency_cm-1": -16, "symmetry": "B3g", "kinetic_energy_and_motion": "Ag 54%, Sn 36%"}, {"frequency_cm-1": 39, "symmetry": "B2g", "kinetic_energy_and_motion": "Ag 70%, Sn 30%"}, {"frequency_cm-1": 72, "symmetry": "B3g", "kinetic_energy_and_motion": "Dy 80%, Ag 16%"}, {"frequency_cm-1": 74, "symmetry": "Ag", "kinetic_energy_and_motion": "Ag 51%, Sn 48%"}, {"frequency_cm-1": 88, "symmetry": "B1g", "kinetic_energy_and_motion": "Sn 91%"}, {"frequency_cm-1": 91, "symmetry": "Ag", "kinetic_energy_and_motion": "Dy 76%, Ag 16%"}, {"frequency_cm-1": 94, "symmetry": "B2g", "kinetic_energy_and_motion": "Dy 98%"}, {"frequency_cm-1": 97, "symmetry": "B3g", "kinetic_energy_and_motion": "Ag 85%"}, {"frequency_cm-1": 101, "symmetry": "B1g", "kinetic_energy_and_motion": "Ag 91%"}, {"frequency_cm-1": 127, "symmetry": "Ag", "kinetic_energy_and_motion": "Ag 65%, Dy 19%, Sn 16%"}, {"frequency_cm-1": 146, "symmetry": "B3g", "kinetic_energy_and_motion": "Sn 90%"}, {"frequency_cm-1": 157, "symmetry": "Ag", "kinetic_energy_and_motion": "Ag 62%, Sn 36%"}, {"frequency_cm-1": 173, "symmetry": "Ag", "kinetic_energy_and_motion": "Sn 93%"}, {"frequency_cm-1": 180, "symmetry": "B3g", "kinetic_energy_and_motion": "Sn 63%, Ag 37%"}, {"frequency_cm-1": 187, "symmetry": "B2g", "kinetic_energy_and_motion": "Sn 68%, Ag 30%"}], "optical_modes_by_where_symmetry_allows_them": {"Raman": "5Ag + 2B1g + 3B2g + 5B3g", "infrared": "5B1u + 5B2u + 4B3u", "neither Raman nor infrared": "Au"}}, "ground_state": {"method": "r²SCAN", "program": "our DFT code", "energy_above_hull_meV_per_atom": 9, "magnetic_order_without_4f_moments": "none"}, "notes_on_the_results": {"notes": ["In r²SCAN the crystal has no gap, so any laser would be in resonance.", "The lowest frequency is too near zero to tell whether the crystal would distort, since for such a vibration a real one under 20 cm⁻¹ can't be told from an imaginary one.", "Its harmonic spectrum, by frozen waves, leaves it unsettled whether any mode is imaginary. The lowest came out at 19i cm⁻¹ at q = (1/2, 0, 1/2)."]}, "run_times": {"this_property": ["Our DFT code, r²SCAN DFPT Γ-point phonons with their ground state (11 atoms, 432 k-points): 40 min on 16 vCPUs (Intel Xeon)."]}}